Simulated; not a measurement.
{"formula": "Rb3PdO2", "space_group": "Pnnm", "property": "effective masses", "method": {"name": "r²SCAN+rVV10 without spin–orbit coupling or phonons, as the bare bands' conductivity masses, averaged over each edge's carriers at 300 K", "program": "The DFT code and BoltzTraP2 26.3.1"}, "notes": ["A carrier's mass is the harmonic mean over directions.", "The distance to the next band is the least at one k-point, among the states within 0.1 eV of the edge.", "The masses are averaged over magnetic domains.", "The moments are held in their order, which a real crystal may have lost at 300 K. Another order, even of nearly the same energy, can halve or double a heavy mass.", "Values are capped at 50 mₑ. A heavier mass is only rough, and the interpolation's noise can make it far too light.", "The remaining notes are on the crystal's structure and ground state.", "Without a U, the gap in r²SCAN+rVV10 of a compound with moments on an open d shell can be several times too narrow.", "r²SCAN+rVV10 can choose the wrong magnetic order, or give one to a crystal that really has none."], "caution": "Some of these results are doubtful; see the notes after them.", "structure": {"cell": {"a": 6.022, "b": 10.85, "c": 4.49}, "sites": [["Rb", "2a", 0, 0, 0], ["Rb", "4g", 0.391, 0.2362, 0], ["Pd", "2c", 0, 0.5, 0], ["O", "4g", 0.2509, 0.6126, 0]], "relaxed_in": "r²SCAN+rVV10", "starting_structure": "a calculated one from the Alexandria database"}, "values": {"electron_mass_mₑ": 19, "electron_masses_by_direction_mₑ": {"along a": 11, "along c": 18, "along b": "over 50"}, "electron_density_of_states_mass_mₑ": 14, "effective_density_of_conduction_states_at_300_K_per_cm3": 1.3e+21, "distance_to_the_next_conduction_band_of_its_spin_eV": 0.0, "hole_mass_mₑ": 9.6, "hole_masses_by_direction_mₑ": {"along a": 6.5, "along c": 10, "along b": 17}, "hole_density_of_states_mass_mₑ": 10, "effective_density_of_valence_states_at_300_K_per_cm3": 8.5e+20, "distance_to_the_next_valence_band_of_its_spin_eV": 0.0}, "ground_state": {"method": "r²SCAN+rVV10", "program": "dft", "energy_above_hull_meV_per_atom": 55, "magnetic_order": "antiferromagnetic"}, "notes_on_the_results": {"notes": ["Electrons: 11.0 mₑ along a, 18.0 along c and 99 along b, with a harmonic mean of 19.1. Their density-of-states mass, with all bands and valleys, is 14.1 mₑ. Two bands of one spin meet at the edge, to within 5 meV.", "The gap of these bands, 0.29 eV, is well under HSE06's, 1.81, but HSE06 can overstate the gaps of such compounds, so either may be the nearer.", "The real crystal may be a metal, without these band edges.", "The magnetic cell is twice as large as the crystal's primitive cell. That folds the bands, so the next band can be the same one, brought from another wavevector."], "on_the_method": {"known_error": "We have no test on magnets or on bands as narrow as its electrons' and holes', whose masses depend strongly on the functional, and whose real carriers often hop as small polarons."}}, "run_times": {"this_property": ["r²SCAN+rVV10 single point with band energies, 6 runs (24 atoms, 60 k-points, spin-polarised): from 22 s (bands at 1 k-point) to 5.7 min (bands at 320 k-points) on 16 vCPUs (Intel Xeon), summing to 13 min.", "BoltzTraP2, band interpolation and Boltzmann transport (24 atoms, 12 bands, 206 irreducible k-points): 4 s on 4 vCPUs (AMD EPYC).", "Together these used 3.5 vCPU-hours."]}}